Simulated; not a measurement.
{"formula": "Na2NiSeS", "space_group": "Cmc2_1", "property": "refractive index and optical absorption", "method": {"name": "r²SCAN by independent particles, moved to HSE06's gap, without excitons, local fields, phonons or spin–orbit coupling", "program": "dft"}, "notes": ["The onsets share the error of HSE06's gap. In our tests on eight compounds of Cr, Fe, Co or Ni without moments, HSE06's gap was always wider than the measured one, by 0.5 to 2.3 eV, about as much as it lay above plain r²SCAN's.", "Coordinates of k are in the reciprocal axes of the conventional cell."], "caution": "Some of these results are doubtful; see the notes after them.", "structure": {"cell": {"a": 3.436, "b": 10.611, "c": 10.883}, "sites": [["Na", "4a", 0, 0.0628, 0], ["Na", "4a", 0, 0.3292, 0.2148], ["Ni", "4a", 0, 0.3721, 0.8622], ["Se", "4a", 0, 0.2159, 0.4801], ["S", "4a", 0, 0.0475, 0.2571]], "relaxed_in": "r²SCAN", "starting_structure": "a calculated one, made by putting other elements into a structure from the Materials Project or the Crystallography Open Database and relaxing it with the learned potential PET-OMat"}, "values": {"refractive_index_at_long_wavelengths": 2.36, "electronic_permittivity": 5.58, "refractive_index_at_589_nm": 2.58, "refractive_index_at_589_nm_by_polarisation": {"along a": 2.97, "along b": 2.28, "along c": 2.45}, "birefringence_at_long_wavelengths": 0.515, "birefringence_at_589_nm": 0.682, "abbe_number": null, "onset_of_direct_absorption_at_1_per_μm_eV": 2.68, "onset_above_band_gap_eV": 0.52, "onset_of_direct_absorption_at_10_per_μm_eV": 2.91, "direct_absorption_at_589_nm_per_μm": 0, "efficiency_of_an_ideal_solar_cell_0.5_μm_thick_by_direct_absorption_percent": 7.1}, "ground_state": {"method": "r²SCAN", "program": "dft", "energy_above_hull_meV_per_atom": 36, "magnetic_order": "none"}, "notes_on_the_results": {"notes": ["The shift to HSE06's gap, of 1.50 eV, is probably set by d or f levels. It would then be false for the other transitions, and this spectrum far from the real one.", "Every transition is moved up by 1.50 eV, which makes the least direct gap 2.66 eV, as in HSE06. The band gap in HSE06 is 2.16 eV, and without phonons nothing is absorbed between the two.", "The transition across r²SCAN's least direct gap, at a point near k = (0.22, 0.34, 0.01), is weak: its Kane energy 2|p|²/m is 0.03 eV, as a mean over polarisations (0.03 along a, 0.07 along b and 0.00 along c). The first transition at that point whose mean Kane energy is 1 eV or more lies 1.34 eV higher.", "The polarisations' onsets lie close together: their spread, from where one reaches 1 per μm to where all do, is 0.05 eV.", "Up to 10 eV, the mean ε₂, smoothed by 0.1 eV, has peaks of 4.5 at 3.3 eV, 8.7 at 4.1 eV, 5.2 at 5.3 eV and 5.8 at 6.9 eV.", "The mean index rises by 0.2757 from 656 to 486 nm, for an Abbe number of 5.8, which doesn't count, since the crystal absorbs at or near those wavelengths.", "Sunlight (AM1.5G) offers 11.4 mA/cm² above the band gap of 2.16 eV, of which a film 500 nm thick on a mirror, with no reflection at its front, absorbs 4.2 by direct transitions. With only the radiative loss of a perfect absorber with that gap, a film's efficiency would be 7.1%. With so indirect a gap a real film also absorbs with a phonon's help, as silicon does, and could be far more efficient. That is as uncertain as the absorption near the edge.", "The shift exceeds the gap that it corrects, so the strength of the absorption near the edge is uncertain.", "The remaining notes are on the crystal's structure and ground state.", "At its size, the gap in r²SCAN is typically 20 to 40% too narrow, by our tests, and can be under half the real one."], "on_the_method": {"known_error": "In our test on pyrite, in which so large a shift was set by d levels, this method put the edge of absorption over 1 eV too high."}}, "run_times": {"this_property": ["HSE06 single point with band energies, 2 runs (10 atoms, 96 k-points): 31 s (bands at 1 k-point) and 81 s (bands at 3 k-points) on 16 vCPUs (Intel Xeon).", "r²SCAN single point with independent-particle optics (10 atoms, 180 k-points, 90-point k-mesh for the optics, 107 bands, k·p interpolation between the k-points): 2.2 min on 4 vCPUs (Intel Xeon).", "r²SCAN single point with independent-particle optics (10 atoms, 180 k-points, 1 k-point for the optics, 25 empty bands): 69 s on 4 vCPUs (Intel Xeon).", "Together these used 43 vCPU-minutes."]}}